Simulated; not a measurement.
{"formula": "La3Cu2Ge3", "space_group": "Cmcm", "property": "optical response and colour of a metal", "method": {"name": "r²SCAN", "program": "dft", "known_error": "In our tests on 21 metals, its reflectance near 633 nm missed the measured one by 4 percentage points in the median, but by 19 to 28 in copper, TiN and AuAl₂, and in an earlier test by 38 in VN."}, "notes": ["The spectrum is that of independent particles, without local fields or spin–orbit coupling. The free electrons' damping isn't calculated, but taken as 0.1 eV. The transitions between bands are smeared by 0.1 eV, and their lifetimes, which would smooth peaks and dips, are left out.", "A reflectance is a flat surface's at normal incidence, and the colour is that of its mirror reflection in daylight. They and ε are means over polarisations. The film is free-standing and has that mean ε, and the sunlight is AM1.5G. The sphere is far smaller than the wavelength, and a value for a range is a mean over photon energy.", "r²SCAN puts the filled d bands of Cu too high, so any transitions from them begin too low, in a true metal by some tenths of an eV. r²SCAN misplaces the f levels of La, so the transitions from or to them are unreliable.", "The lowest plasmon is taken as the first energy at which ε₁ rises through zero with an ε₂ under 2, or under 5 if that zero is sharp. The strongest peak of energy loss can lie far higher. Over 8 eV ε₁ often grazes zero, so the plasmon can be many eV wide, and another zero could have counted. Its energy hasn't been tested against measurement."], "caution": "The crystal's structure or ground state is in some doubt; see the notes after the results.", "values": {"unscreened_plasma_energy_of_free_electrons_eV": 1.95, "least_unscreened_plasma_energy_over_polarisations_eV": 1.38, "polarisation_of_plasmon_and_onset": "along c", "lowest_plasmon_eV": 13.39, "interband_onset_eV": null, "reflectance_percent": {"450 nm": 44, "550 nm": 47, "633 nm": 49, "650 nm": 50}, "permittivity_at_633_nm": {"ε1": 4.0, "ε2": 18}, "interband_ε2": {"0.5 eV": 34, "0.75 eV": 24, "1 eV": 18, "1.25 eV": 19, "1.5 eV": 20, "2 eV": 18, "3 eV": 13, "5 eV": 8.8}, "colour_CIELAB": {"L*": 74, "a*": 2, "b*": 3, "C*": 4}, "sunlight_absorbed_by_an_opaque_piece_percent": 52, "daylight_through_a_10_nm_film_percent": 29, "width_of_hyperbolic_range_eV": 0.0, "absorption_of_a_small_sphere_in_water_um2_per_um3": {"400 to 700 nm": 15, "700 to 1350 nm": 5.2}, "mean_interband_ε2_from_800_to_2500_nm": 22}, "structure": {"cell": {"a": 4.301, "b": 11.137, "c": 15.567}, "sites": [["La", "4c", 0, 0.0725, 0.25], ["La", "8f", 0, 0.358, 0.0953], ["Cu", "8f", 0, 0.3519, 0.6167], ["Ge", "4c", 0, 0.7854, 0.25], ["Ge", "8f", 0, 0.083, 0.0541]], "relaxed_in": "r²SCAN", "starting_structure": "a calculated one from the Alexandria database"}, "ground_state": {"method": "r²SCAN", "program": "dft", "energy_above_hull_meV_per_atom": 65, "magnetic_order": "none"}, "notes_on_the_results": {"notes": ["The free electrons' plasma energy is 1.95 eV (2.0 along a, 1.4 along b and 2.4 along c). The plasmon is given for light polarised along c, where the crystal conducts best. That polarisation's ε₁ first rises through zero at 0.53 eV, but with an ε₂ of 20 that is too damped to count as a plasmon. The lowest zero that is sharp, or has little loss, is the plasmon at 13.39 eV.", "For light polarised along c, the ε₂ of the transitions between bands is already over 1 at 0.3 eV, the lowest energy that is looked at, so no onset is given. A clear window, in which it stays under 1 just above the plasmon, is looked for only where the plasmon lies under 5 eV.", "At 633 nm, depending on the polarisation, it reflects 46% along a, 50% along b and 52% along c, a contrast of 6 points.", "The absorption of a small sphere of it in water has no strong, clear peak between 0.5 and 5 eV, but rises to 58 μm² per μm³ by 5 eV. The sphere's plasmon needs ε₁ near −3.5 and a small ε₂.", "From 0.3 eV, the lowest energy that is looked at, to 0.95 eV, ε₁ is negative for one polarisation and positive for another, and that is the widest of several such stretches. But to count as hyperbolic it has to be larger in size than ε₂ in both, and no such range is 0.05 eV wide. Within that stretch it comes nearest at 0.48 eV, where ε is −28 + 39i along a, 30 + 51i along b and −6.3 + 23i along c.", "The remaining notes are on the crystal's structure and ground state.", "The crystal's relaxation moved far from the starting structure."]}, "run_times": {"this_property": ["r²SCAN single point with independent-particle optics (16 atoms, 160 k-points, 40-point k-mesh for the optics, 292 bands, k·p interpolation between the k-points): 5.5 min on 4 vCPUs (Intel Xeon)."]}}